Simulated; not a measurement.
{"formula": "Ca2Pd2In", "space_group": "C2/c", "property": "surface energy and work function", "of": {"face": "(0 0 1)", "termination": "half a plane of In, with Ca at 0.79 Å beneath it as cut"}, "method": {"name": "r²SCAN on a slab", "program": "dft", "known_error": "In our r²SCAN tests, work functions were 0.2 eV too low on average and up to 0.7 (37 faces of 16 crystals), and five elements' mean surface energies within 21% of measurement; compounds' are untested."}, "notes": ["The surface stress is rough: in our test on one face of a metal, it went from 0.8 to 1.9 N/m with the mesh and the thickness.", "The cut leaves half of one plane on each side, and a face that ends in a whole plane can have very different values.", "The cut breaks 13.8 Ca–In (3.41 to 3.46 Å), 13.8 Ca–Pd (3.12 to 3.17 Å), 10.3 Ca–Ca (3.66 to 3.79 Å) and 6.9 Pd–In (2.70 to 2.73 Å) bonds per nm², for the two new faces together.", "The slab is bare and stoichiometric. A learned potential (PET-OMat) chose its cut and starting positions, from which r²SCAN relaxed it. A reconstruction may have been missed, and no other thickness was tried."], "structure": {"cell": {"a": 10.15, "b": 5.73, "c": 8.159, "beta": 104.76}, "sites": [["Ca", "8f", 0.1489, 0.1472, 0.1494], ["Pd", "8f", 0.1337, 0.362, 0.5028], ["In", "4e", 0, 0.652, 0.25]], "relaxed_in": "r²SCAN", "starting_structure": "a calculated one from the Materials Project", "slab": {"atoms": 40, "thickness_A": 15.8, "surface_cell": {"a": 5.73, "b": 10.15, "gamma": 90.0}}}, "values": {"surface_energy_J_per_m2": 1.02, "work_function_eV": 3.18, "tensile_surface_stress_averaged_over_directions_N_per_m": 1.1, "outer_atoms_move_out_from_slab_middle_A": {"In": -0.09}}, "ground_state": {"method": "r²SCAN", "program": "dft", "energy_above_hull_meV_per_atom": 0, "magnetic_order": "none"}, "notes_on_the_results": {"notes": ["Another cut of this face gives 1.05 J/m², as the mean of its two sides."]}, "run_times": {"this_property": ["The learned potential PET-OMat, first guess at the structure, which DFT may not use (10 atoms): 6 s on 4 vCPUs (AMD EPYC).", "The learned potential PET-OMat, screening and relaxations of candidate slabs, 4 runs (at most 112 atoms): from 39 s (1 face) to 3.0 min (15 faces) on 16 vCPUs (AMD EPYC), summing to 5.7 min.", "r²SCAN relaxation in a fixed cell, 5 runs (cell with vacuum): from 47 s to 1.9 min (both of those: 30 atoms, 35 k-points, 4 steps) on 16 vCPUs (AMD EPYC), summing to 6.3 min.", "r²SCAN single point, 9 runs: from 24 s (10 atoms, 900 k-points) to 2.9 min (40 atoms, 60 k-points, cell with vacuum) on 16 vCPUs (AMD EPYC), summing to 12 min.", "Together these used 6.4 vCPU-hours.", "These runs were for 5 cuts of its faces together."]}}